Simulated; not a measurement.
{"formula": "Ba2P2TeO9", "space_group": "P-1", "property": "point defect", "of": {"defect": "Ba vacancy", "site": ["Ba", "2i", 0.3673, 0.8052, 0.4173]}, "method": {"name": "r²SCAN supercell at one k-point, searched from several starting structures in PBEsol, corrected for its size, and set against HSE06's band edges", "program": "VASP 6.6.1, with our DFT code for the band edges and the permittivity, and pydefect 0.10.1 for the correction", "known_error": "This sort of defect wasn't checked systematically, but donors' levels deeper than 0.1 eV were 0.4 eV from measured ones on average, and anion vacancies' 0.6 eV, and localised holes were up to 0.8 eV too deep; formation energies were 0.5 eV off for Schottky and Frenkel pairs, nearly all in halides, and a like calculation of neutral oxygen vacancies was 0.8 eV off."}, "notes": ["The remaining notes are on the crystal's structure and ground state.", "The gap in r²SCAN is typically 20 to 30% too narrow, by our tests."], "caution": "Some of these results are doubtful; see the notes after them.", "values": {"host_band_gap_eV": 5.16, "stable_charges": null, "transition_levels": [{"charges": "0/-1", "above_valence_band_eV": null, "below_conduction_band_eV": null}, {"charges": "-1/-2", "above_valence_band_eV": 2.01, "below_conduction_band_eV": 3.15, "kind": "hole localised at the defect"}], "formation_energy_with_fermi_level_at_valence_band_top_eV": {"+2": 2.34, "0": null, "-1": 3.97, "-2": 5.98}, "formation_energy_with_fermi_level_in_mid_gap_eV": 0.82, "growth_for_these_energies": {"favours_the_defect": "most", "chemical_potentials_from_elements_at_0_K_eV": {"Ba": -7.41}, "in_equilibrium_with": ["O₂ gas at 1000 K and 1 bar", "solid Ba₂P₂O₇ from the Materials Project", "solid P₂Te₂O₉ from the Materials Project"]}, "opposite_growth": {"chemical_potentials_from_elements_at_0_K_eV": {"Ba": -6.05}, "in_equilibrium_with": ["elemental Te", "solid Ba₃(PO₄)₂ from the Materials Project", "solid BaTe₃O₇ from the Materials Project"], "adds_to_formation_energy_eV": 1.36}, "unpaired_electrons": {"-1": 1, "-2": 0}, "capture_of_a_carrier": {"charge_before": -1, "captures": "electron", "zero_phonon_line_eV": 3.15, "relaxation_energy_eV": 1.39, "mean_phonon_energy_meV": 70, "huang_rhys_factor": 19.9, "classical_barrier_to_nonradiative_capture_eV": 0.56, "emission_peak_if_radiative_eV": 1.77, "emission_width_at_300_K_eV": 0.78}}, "structure": {"cell": {"a": 6.955, "b": 7.407, "c": 8.934, "alpha": 76.84, "beta": 80.1, "gamma": 75.66}, "sites": [["Ba", "2i", 0.1027, 0.3834, 0.2434], ["Ba", "2i", 0.3673, 0.8052, 0.4173], ["P", "2i", 0.1381, 0.1213, 0.6463], ["P", "2i", 0.3775, 0.5193, 0.8172], ["Te", "2i", 0.3525, 0.8883, 0.9555], ["O", "2i", 0.0366, 0.7083, 0.3494], ["O", "2i", 0.0687, 0.9352, 0.6745], ["O", "2i", 0.199, 0.5261, 0.94], ["O", "2i", 0.2767, 0.1104, 0.7763], ["O", "2i", 0.2799, 0.149, 0.4942], ["O", "2i", 0.3302, 0.5211, 0.6568], ["O", "2i", 0.3792, 0.0726, 0.0998], ["O", "2i", 0.4476, 0.6544, 0.1439], ["O", "2i", 0.4688, 0.6999, 0.8051]], "relaxed_in": "r²SCAN", "starting_structure": "a calculated one from the Materials Project"}, "ground_state": {"method": "r²SCAN", "program": "our DFT code", "energy_above_hull_meV_per_atom": 0, "magnetic_order": "none"}, "notes_on_the_results": {"notes": ["Charges from +2 to −2 were calculated, in a supercell of 84 atoms whose images lie 10.3 Å apart. There, at one mean-value k-point, away from Γ, VASP relaxed 54 defect structures with PBEsol, and then, with r²SCAN, the best at each charge that the defect held. A relaxation stops, often at its first step in the second functional, once it is predicted to gain under 4 meV more in the first or 8 meV in the second, and that gain is counted. One that runs out of steps may have up to 50 meV left. The size correction (after Kumagai and Oba) uses a static permittivity of 8.0 to 15.3 by axis. Of two sites it is on the one that is lowest at a charge of −2, by 0.48 eV in PBEsol. Its other charges were started only there, and on another site its levels may differ.", "Aligned by the mean electrostatic potential, HSE06's valence-band top lies 0.75 eV below r²SCAN's, and its conduction-band bottom 0.31 eV above r²SCAN's, whose gap is 4.10 eV with the supercell's settings. These values leave out spin–orbit coupling, which narrows the ground state's gap by 0.03 eV. Unless it is said below, a deep level stays put while those edges move, so its depth changes by that edge's shift.", "The level (0/−1) isn't given: a further hole may well be held like the one before it, but this method can't show how deeply. At the level (−1/−2) the hole is localised on a pair of O that were 2.51 Å apart. Its energy is taken from the orbital that it empties, in the distorted cell with that orbital filled, since r²SCAN would spread it out, and moves with the valence-band top from r²SCAN to HSE06.", "At a charge of −2, its 9 nearest O (at first 2.67 to 3.07 Å away) move by up to 0.3 Å outwards. At a charge of +2, one O atom nearby moves 1.6 Å, and then has 1 O at 1.50 Å and 1 P at 1.65 Å, while 3 other O atoms move 1.1 to 1.4 Å towards the site. At a charge of −1 the defect has the localised hole. It is shared by two O, which close from 2.51 to 2.29 Å and hold 51% and 40% of its orbital.", "At a charge of −1 the defect can capture an electron from the conduction-band bottom, which frees 3.15 eV. The atoms then move, by 4.1 amu^½ Å in mass-weighted distance, and give 1.39 eV to phonons, so the emission peaks at 1.77 eV. Of that relaxation, 0.41 eV is the correction for the cell's size, mostly for the ions' polarisation beyond it. The motion and its forces are only those within the cell. By the forces that set off that motion, the phonons' mean energy is 70 meV, and so the Huang–Rhys factor is 20. That makes the band 0.73 eV wide at half its height in the cold, and 0.78 eV at 300 K. The two states' parabolas cross 0.56 eV up, which is the classical barrier to capture without light. Any error in HSE06's gap passes into these energies. Stiff modes rule the phonons' mean energy, so the Huang–Rhys factor is a lower bound. The electron is taken from its band's edge, though by this method it first traps itself in this crystal, by 1.51 eV, which would lower the zero-phonon line by as much. In our tests in GaN, this method's emission peaks were 0.15 to 0.9 eV too low.", "At a charge of +2 and 0 at least one starting structure didn't settle, or rearranged the whole cell, and is left out. At a charge of 0 or above, the vacancy's holes can bond the anions around it in many ways. So further starting structures brought those anions together, or moved one towards the empty site. The most promising new structures, if any, were also relaxed in r²SCAN, and count where it finds them clearly lower. A still lower one isn't ruled out.", "These further numbers aren't settled. A state at a charge of 0 isn't counted, since this method can't put a further, loosely held hole on the same footing as the trapped first one. If it is counted, then by r²SCAN's own states, at +2, +1, 0, −1 and −2, without the trapped one, (+2/0) lies 0.75 eV above the valence-band top, (0/−2) lies 1.07 eV above the valence-band top and the metastable (0/−1) lies 1.58 eV above the valence-band top. A carrier in a wide orbital is counted from its band edge there, and moves with it from r²SCAN to HSE06. The energy of so spread a hole depends on the cell. At its one k-point, the perfect crystal's highest filled level lies 0.03 eV below the valence-band top.", "By this method a hole also traps itself in the perfect crystal, by 1.00 eV, so no more than the rest of its depth binds it to the defect. Whether a charge more positive than 0 is stable isn't known, since that turns on an energy that this method can't give.", "These numbers aren't settled, and are only for information. The charges that came out stable are +2, −1 and −2. With the Fermi level at the valence-band top, the formation energy came out at 3.38 eV at a charge of +1 and 3.76 eV or less at 0. A bound isn't a run's energy, but that of the next charge with a weakly bound carrier added. Counted from the valence-band top, the runs put the level (+2/−1) at 0.55 eV.", "O₂ is taken as no richer than at 1000 K and 1 bar, and all else is at 0 K. With the Fermi level less than 2.17 eV below the conduction-band bottom its energy is below zero, so it would form until it had pushed the Fermi level back.", "Only the nearest neighbours are listed, so longer bonds may be left out. HSE06 often makes so wide a gap too narrow, by a few tenths of an eV or, in the widest, by over 2 eV, so levels may lie further from one edge or both than is given, and one just inside the true gap may be missed. The edges' error also passes into the formation energies of charged states, and of those with a shallow or localised carrier."]}, "run_times": {"this_property": ["Our DFT code, r²SCAN single point (28 atoms, 24 k-points): 24 s on 4 vCPUs (AMD EPYC).", "Our DFT code, HSE06 single point with band energies (28 atoms, 18 k-points, bands at 3 k-points): 4.6 min on 16 vCPUs (AMD EPYC).", "Our DFT code, r²SCAN single point with band energies (28 atoms, 48 k-points, bands at 4 k-points): 13 s on 16 vCPUs (AMD EPYC).", "Our DFT code, r²SCAN DFPT Γ-point phonons, permittivity and Born charges with their ground state (28 atoms, 24 k-points, further k-points of its own for the field's response): 83 s on 16 vCPUs (AMD EPYC).", "pydefect, finite-size charge corrections, 40 runs: 2 to 8 s each on 4 vCPUs, summing to 2.1 min.", "Its runs, timed or not, include those on the perfect crystal, and any on an element, but not those behind its hull of competing phases."]}}